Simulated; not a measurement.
{"formula": "C7H11MnN2O4P", "space_group": "P2_1", "property": "Bader charges", "method": {"name": "r²SCAN+rVV10, with Bader's analysis of the density", "program": "our DFT code", "known_error": "In our tests on over 100 crystals, our DFT code's and VASP's mean charges of an element differed by 0.01 e in the median, and by about 0.3 e at most, in perchlorates, where our DFT code's match a calculation with all the electrons."}, "notes": ["Sites are numbered by element in the order of the structure's list, and are given only where an element's atoms differ by 0.05 e or more.", "A Bader charge is not an oxidation state: in a salt it's usually smaller, and in an alloy it also counts how the atoms share the space.", "Our own script averages the atoms' charges, and gives any maximum of the density on a bond between two like atoms of a non-metal or metalloid to those atoms.", "The remaining notes are on the crystal's structure and ground state.", "Without a U, the gap in r²SCAN+rVV10 of a compound with moments on an open d shell can be several times too narrow.", "r²SCAN+rVV10 can choose the wrong magnetic order, or give one to a crystal that really has none."], "structure": {"cell": {"a": 5.071, "b": 10.105, "c": 9.32, "beta": 90.96}, "sites": [["N", "2a", 0.0185, 0, 0.1892], ["N", "2a", 0.2252, 0.7262, 0.7182], ["H", "2a", 0.0498, 0.5936, 0.3987], ["H", "2a", 0.0177, 0.9752, 0.8705], ["H", "2a", 0.1228, 0.3099, 0.7424], ["H", "2a", 0.1616, 0.9868, 0.4063], ["H", "2a", 0.1709, 0.9521, 0.1411], ["H", "2a", 0.2775, 0.0517, 0.9056], ["H", "2a", 0.2872, 0.1173, 0.3001], ["H", "2a", 0.3385, 0.4464, 0.7179], ["H", "2a", 0.3576, 0.3846, 0.4984], ["H", "2a", 0.4087, 0.7408, 0.3165], ["H", "2a", 0.4914, 0.3696, 0.2458], ["Mn", "2a", 0.1377, 0.6698, 0.959], ["C", "2a", 0.0981, 0.6512, 0.6201], ["C", "2a", 0.1102, 0.0599, 0.3235], ["C", "2a", 0.1578, 0.6551, 0.475], ["C", "2a", 0.1936, 0.4031, 0.7897], ["C", "2a", 0.3579, 0.7381, 0.4293], ["C", "2a", 0.4109, 0.8097, 0.6728], ["C", "2a", 0.4854, 0.8175, 0.5305], ["P", "2a", 0.3621, 0.3774, 0.9609], ["O", "2a", 0.0948, 0.0637, 0.868], ["O", "2a", 0.1683, 0.3106, 0.0616], ["O", "2a", 0.3885, 0.7988, 0.0687], ["O", "2a", 0.4275, 0.5186, 0.0111]], "relaxed_in": "r²SCAN+rVV10", "starting_structure": "a measured one from the Crystallography Open Database"}, "values": {"mean_charges_e": {"N": -1.24, "H": 0.2, "Mn": 1.55, "C": 0.14, "P": 3.68, "O": -1.48}, "charges_of_unlike_sites_e": {"N1": -1.14, "N2": -1.34, "H1": 0.09, "H2": 0.61, "H3": 0.04, "H4": 0.02, "H5": 0.44, "H6": 0.64, "H7": 0.06, "H8": 0.02, "H9": 0.06, "H10": 0.12, "H11": 0.11, "C1": 0.52, "C2": 0.35, "C3": -0.04, "C4": -0.31, "C5": -0.05, "C6": 0.53, "C7": -0.04, "O1": -1.27, "O2": -1.55, "O3": -1.55, "O4": -1.55}, "mean_basin_volumes_Å3": {"N": 12.4, "H": 5.1, "Mn": 10.7, "C": 10.0, "P": 3.3, "O": 16.9}}, "ground_state": {"method": "r²SCAN+rVV10", "program": "our DFT code", "energy_above_hull_meV_per_atom": 150, "magnetic_order": "antiferromagnetic"}, "notes_on_the_results": {"notes": ["The basins leave out 2% of the cell, where the density is under 0.001 electrons per bohr³.", "The remaining notes are on the crystal's structure and ground state.", "Its volume ends 5% smaller than in the measured structure from which it began. The calculation leaves out thermal and zero-point expansion."]}, "run_times": {"this_property": ["Our DFT code, r²SCAN+rVV10 single point with Bader charges (52 atoms, 90 k-points, spin-polarised): 3.0 min on 16 vCPUs (AMD EPYC)."]}}